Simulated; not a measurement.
{"formula": "In4Se3", "space_group": "Pnnm", "property": "refractive index and optical absorption", "method": {"name": "r²SCAN+rVV10 by independent particles, moved to HSE06's gap, without excitons, local fields, phonons or spin–orbit coupling", "program": "dft", "known_error": "In our tests on 54 crystals with direct gaps over 1.2 eV, it missed the refractive index measured below the gap by 3% on average, while Abbe numbers were about a quarter too high, and absorption near the edge was often only half the measured."}, "notes": ["Coordinates of k are in the reciprocal axes of the conventional cell."], "caution": "The crystal's structure or ground state is in some doubt; see the notes after the results.", "values": {"refractive_index_at_long_wavelengths": 3.54, "electronic_permittivity": 12.5, "refractive_index_at_589_nm": 4.17, "refractive_index_at_589_nm_by_polarisation": {"along a": 4.46, "along b": 4.17, "along c": 3.9}, "birefringence_at_long_wavelengths": 0.583, "birefringence_at_589_nm": 0.559, "abbe_number": null, "onset_of_direct_absorption_at_1_per_μm_eV": 0.63, "onset_above_band_gap_eV": 0.03, "onset_of_direct_absorption_at_10_per_μm_eV": 1.77, "direct_absorption_at_589_nm_per_μm": 22, "efficiency_of_an_ideal_solar_cell_0.5_μm_thick_by_direct_absorption_percent": 17.3}, "structure": {"cell": {"a": 12.369, "b": 15.302, "c": 4.099}, "sites": [["In", "4g", 0.0251, 0.1865, 0], ["In", "4g", 0.1048, 0.4253, 0], ["In", "4g", 0.1434, 0.0327, 0], ["In", "4g", 0.1607, 0.7099, 0], ["Se", "4g", 0.3432, 0.4241, 0], ["Se", "4g", 0.3484, 0.0957, 0], ["Se", "4g", 0.3609, 0.7704, 0]], "relaxed_in": "r²SCAN+rVV10", "starting_structure": "a calculated one from the Materials Project"}, "ground_state": {"method": "r²SCAN+rVV10", "program": "dft", "energy_above_hull_meV_per_atom": 9, "magnetic_order": "none"}, "notes_on_the_results": {"notes": ["Every transition is moved up by 0.19 eV, which makes the least direct gap 0.62 eV, as in HSE06. The band gap in HSE06 is 0.60 eV, and without phonons nothing is absorbed between the two.", "The transition across r²SCAN+rVV10's least direct gap, at a point near k = (0, 0.03, 0), is allowed: its Kane energy 2|p|²/m is 1.80 eV, as a mean over polarisations (0.00 along a, 5.4 along b and 0.00 along c).", "Some polarisation reaches 1 per μm at 0.62 eV, and at 1.38 eV all of them do, a spread of 0.76 eV. By axis, it is first reached at 1.14 eV along a, 0.62 eV along b and 1.38 eV along c.", "Up to 8 eV, the mean ε₂, smoothed, has peaks of 13 at 3.1 eV and 15 at 4.0 eV.", "Light of 589 nm lies above the direct gap, so the index there is the real part of a complex one, which we haven't tested and which can change fast with the wavelength. The mean index doesn't rise from 656 nm to 486, where it is 4.18 and 3.89, so it has no Abbe number.", "Sunlight (AM1.5G) offers 62.4 mA/cm² above the band gap of 0.60 eV, of which a film 500 nm thick on a mirror, with no reflection at its front, absorbs 57.8. With only the radiative loss of a perfect absorber with that gap, a film's efficiency would be 17.3%.", "The onsets share the error of HSE06's gap. In our tests on 27 semiconductors to which it gave under 1 eV, HSE06 missed the measured gap by 0.2 eV on average.", "The remaining notes are on the crystal's structure and ground state.", "In r²SCAN+rVV10, a gap as narrow as this crystal's is often half the real one, or less."]}, "run_times": {"this_property": ["HSE06 single point with band energies (28 atoms, 12 k-points, bands at 3 k-points): 34 s on 32 vCPUs (AMD EPYC).", "r²SCAN+rVV10 single point with independent-particle optics, 2 runs (28 atoms, 60 k-points): 38 s (1 k-point for the optics, 36 empty bands) and 22 min (138 empty bands) on 16 vCPUs (AMD EPYC).", "Together these used 6.3 vCPU-hours."]}}